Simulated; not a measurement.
{"formula": "LuOBr", "space_group": "P4/nmm", "property": "relaxed structure and formation energy", "method": {"name": "r²SCAN+rVV10", "program": "dft", "known_error": "On layered crystals in our tests, it missed measured formation enthalpies by 0.08 eV per atom and volumes by 1.9% on average. Its competing phases and elements may have used one too. Put on one zero, their energies agreed within 0.13 meV per atom in nine of ten, but about one magnetic run in fifty ended in another state."}, "notes": ["A learned potential took the relaxation's first steps, and DFT finished it. No distortion of lower symmetry was looked for, except any that an order of spins or orbitals brings, so the crystal may be unstable against one.", "The hull is built from a list of measured and predicted phases of these elements, in the same method. Most of those were relaxed by a learned potential and then loosely by DFT, which in a few left the potential's cell as it was.", "The formation energy is relative to hcp Lu (ferromagnetic in r²SCAN+rVV10, unlike the real metal; the moments lower that metal by about 25 meV per Lu atom), O₂ molecules and solid Br₂.", "A real form can lie above another if it is made at high pressure or temperature. DFT can also misrank two forms, as r²SCAN puts rutile above anatase, and hcp Co above bcc.", "The gap in r²SCAN+rVV10 is typically 20 to 30% too narrow, by our tests."], "structure": {"origin_choice": 2, "cell": {"a": 3.743, "c": 8.298}, "sites": [["Lu", "2c", 0.25, 0.25, 0.1334], ["O", "2a", 0.75, 0.25, 0], ["Br", "2c", 0.25, 0.25, 0.67]], "relaxed_in": "r²SCAN+rVV10", "before_relaxation": {"source": "a measured one from the Crystallography Open Database", "space_group": "P4/nmm", "origin_choice": 2, "cell": {"a": 3.765, "c": 8.354}, "sites": [["Lu", "2c", 0.25, 0.25, 0.1328], ["O", "2a", 0.75, 0.25, 0], ["Br", "2c", 0.25, 0.25, 0.6718]]}}, "values": {"formation_energy_eV_per_atom": -3.18, "energy_above_hull_meV_per_atom": 13, "cohesive_energy_eV_per_atom": 6.15, "band_gap_eV": 4.72, "gap_is_direct": true, "least_direct_gap_eV": 4.72, "density_g_per_cm3": 7.74, "volume_Å3_per_atom": 19.38, "magnetic_order": "none", "dimensions_of_bonding": 2, "is_polar": false, "nearest_neighbours_Å": {"Lu–O": 2.17, "Lu–Br": 3.11}, "neighbours": {"Lu": "4 O at 2.17 Å and 4 Br at 3.11 Å [LuO₄Br₄ square antiprism; 1 more Br at 3.85 Å]", "O": "4 Lu at 2.17 Å", "Br": "4 Lu at 3.11 Å"}, "shortest_distances_of_other_pairs_Å": {"Lu–Lu": 3.45}, "lowest_mixture_of_other_formulas": [{"formula": "Lu3O4Br", "space_group": "Cmcm", "share_of_atoms": 0.667, "formation_energy_eV_per_atom": -3.633, "structure_is_by_analogy": true}, {"formula": "LuBr3", "space_group": "C2/m", "share_of_atoms": 0.333, "formation_energy_eV_per_atom": -2.062, "structure_is_by_analogy": true}], "energy_above_that_mixture_meV_per_atom": -70}, "measured": ["Measured at an unlisted temperature: a = 3.765 Å and c = 8.354 Å (Zimmermann et al., Acta Crystallographica E, 2007; COD 2214421). The relaxed volume is 1.8% smaller. In the measured cell, the relaxed fractional coordinates put every atom within 0.02 Å of its measured place.", "Measured: volume 19.73 Å³/atom (293 K, diffraction)."], "notes_on_the_results": {"notes": ["Through its 4 O and 4 Br, Lu shares faces with 4 Lu, edges with 4 Lu, and corners with 4 Lu.", "The strongest bonds, judged by their lengths, form layers, and the shortest contact between those is Br–Br at 3.87 Å.", "The crystal lies 13 meV per atom above another structure of this formula, one from Alexandria in space group R-3m. That structure has a formation energy of −3.192 eV per atom and 19.6 Å³ per atom, and is listed with 6 atoms in its primitive cell. On its own mesh of k-points, that structure's gap is 4.2 eV in r²SCAN+rVV10.", "No moments survive from a start with parallel spins.", "The band gap is direct, at Γ."]}, "run_times": {"relaxation_and_ground_state": ["r²SCAN+rVV10 single point (6 atoms, 72 k-points, spin-polarised): 8 s on 4 vCPUs (AMD EPYC).", "r²SCAN+rVV10 relaxation, 2 runs (6 atoms): 13 s (294 k-points, 3 steps) and 14 s (72 k-points, 7 steps) on 4 vCPUs (AMD EPYC).", "r²SCAN+rVV10 single point with band energies, 2 runs (6 atoms, 72 k-points): 5 s (bands at 3 k-points) and 8 s (bands at 69 k-points) on 4 vCPUs (AMD EPYC).", "Together these used 3.2 vCPU-minutes."]}}